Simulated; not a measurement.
{"material": "amorphous SiO₂/largely crystalline HfO₂ with an oxide layer of 75% P and 25% Al", "family": "dipole layers between amorphous silica and largely crystalline hafnia", "design": {"dopant": "P", "codopant": "Al", "share": 25}, "added_cations_1e14_per_cm2": {"Al": 1.81, "P": 5.44}, "method": "Learned potentials made this structure. NEP89 quenched the two films, and PET-MAD relaxed them, and then, with every mass set to 25 u, melted the middle of the stack at 5000 K, held it at 3200 K for 4.5 ps, cooled it to 1400 K in 9 ps and then to 100 K, and relaxed it. r²SCAN at 500 eV (PAW, Γ point, dipole correction) then relaxed it for up to 12 steps, towards 0.12 eV/Å. Atoms tagged 0 stayed where the potentials put them, and those tagged 2 moved as one body. The undoped stacks' and crystalline oxides' values were calculated beforehand in the DFT code, with the same PAW files. A threshold shift is the vacuum step of a blank, which is the same stack with a layer of HfO₂, less this stack's. In trials with P alone, no chain of bonds joined the silica to the hafnia in 3 of 16 cells. The shift of such a cell is that of two separate faces with the oxide between them, and not of a bonded gate stack.", "check_against_measurements": "This method missed its check: for six elements, differences between mean shifts were 0.32 V off, where 0.25 was allowed and predicting no change gives 0.44. That supports a large change's direction, and not its size. The other quantities are unchecked. Measured with Al alone, in other stacks: +40 mV for each 10¹⁴/cm² (Suarez-Segovia et al., IEEE Electron Device Letters), and +0.12 V for 0.56 nm of its oxide (Zheng et al., IEEE Transactions on Electron Devices, 2022). No measured shift was compared for P.", "limits": "There is no silicon channel, gate metal or fixed charge, and the layer was put at the interface by hand. The potentials have no explicit long-range electrostatics. PET-MAD's energies favour large dipoles more than r²SCAN's do, so it probably exaggerates differences between layers. The slab's free faces can set its gap. The melt's height is fixed by an assumed volume for each oxide, which the added thickness mostly repeats.", "note": "This is one small glass. Its step scatters from glass to glass by 0.6 to 1.2 V, depending on the layer, so only the mean of many is a prediction. A state's shares are as the DFT code divides it among the atoms, and another division would give other shares.", "zero_of_the_shifts": "The blank only adds HfO₂ to HfO₂, which should shift nothing, yet its vacuum step lies 0.26 ± 0.05 V from that of the stack with no layer, for an unknown cause. So the zero of these shifts is unsure by about that much, and those from the blank were mostly more negative than the measured ones.", "threshold_shift_of_all_cells_V": {"mean": -0.291, "standard_error": 0.093, "cells": 126, "mean_from_the_stack_with_no_layer": -0.027}, "r2SCAN": {"vacuum_step_hafnia_less_silica_eV": 0.902, "slab_gap_eV": 2.838, "highest_filled_state_shares": {"O": 0.95, "Si": 0.0, "Hf": 0.05, "P": 0.0, "Al": 0.0}, "lowest_empty_state_shares": {"O": 0.5, "Si": 0.13, "Hf": 0.35, "P": 0.0, "Al": 0.02}, "threshold_shift_V": -1.676, "largest_force_left_eV_per_angstrom": 0.05, "dopants": {"Al": {"effective_coordination_number": 4.13, "oxygen_bond_angstrom": 1.789, "share_of_its_oxygens_on_Si": 0.62, "share_of_its_oxygens_on_Hf": 0.25}, "P": {"effective_coordination_number": 3.88, "oxygen_bond_angstrom": 1.533, "share_of_its_oxygens_on_Si": 0.23, "share_of_its_oxygens_on_Hf": 0.5}}, "Si_O_Si_bridges": 42, "oxygens_on_one_Si": 13, "O_O_bonds": 0}, "structure_from_the_learned_potentials": {"cell_angstrom": [10.5, 10.5, 30.0], "elements": "O O O O O O Si O O O O Si O Si O O O O O O Si Si O O O Si O O Si Si O O Si O O O Si Si O O O Si O Si O Si O O O O O Si Si Si O O Si Si O Si O Si O Si O O O Si O O O Si O O O Hf O O O Hf Hf Hf O O O Hf Hf O O O O O O O O O O O Hf O O Hf O Hf O Hf O O Hf Hf O O Hf O O Hf Hf Hf O O O O O Hf Hf Hf O O O O O O Hf O O O Hf Hf O O Hf Hf O O P O O O O O P O P O P O O O O Al P O Al O O P O O O O", "tags": "10001101011011010100010001101011110100110100101110011000110110110010001012112222121121221212222111111221211221212112211222212111121221121112221211111111111111111111111111", "positions_angstrom": [[8.57, 6.286, 12.395], [0.661, 9.747, 8.292], [6.392, 0.08, 6.027], [7.056, 6.276, 7.917], [9.233, 1.094, 11.939], [8.155, 3.957, 12.146], [3.548, 4.322, 8.539], [1.295, 1.069, 13.022], [1.014, 5.761, 5.669], [2.154, 8.758, 10.277], [5.375, 8.868, 13.323], [2.032, 4.522, 5.968], [3.343, 7.223, 11.698], [6.464, 9.11, 10.046], [0.21, 8.219, 6.174], [8.644, 1.969, 9.545], [8.786, 9.761, 7.017], [3.488, 5.494, 9.652], [6.623, 9.384, 8.441], [3.448, 2.837, 9.186], [7.683, 5.137, 8.848], [2.916, 0.796, 13.251], [4.848, 4.446, 7.569], [6.923, 8.059, 6.091], [3.56, 4.6, 5.316], [10.304, 6.556, 9.655], [5.769, 4.3, 12.472], [0.083, 6.417, 8.08], [1.628, 10.085, 9.535], [8.781, 2.547, 8.041], [4.903, 9.01, 10.424], [2.896, 4.692, 12.088], [9.382, 8.259, 14.483], [3.254, 10.062, 12.232], [0.452, 0.403, 5.913], [0.484, 5.06, 13.59], [10.4, 6.648, 6.47], [6.131, 1.59, 6.594], [0.998, 5.88, 10.638], [8.911, 8.67, 12.959], [1.228, 3.154, 5.519], [0.702, 5.989, 14.89], [7.602, 1.926, 7.153], [0.953, 1.858, 6.48], [9.804, 7.845, 10.517], [5.069, 4.354, 5.962], [9.018, 5.53, 9.877], [7.412, 10.26, 10.66], [6.674, 4.439, 9.913], [2.431, 1.623, 7.089], [10.278, 2.245, 7.534], [0.335, 1.42, 11.772], [8.036, 1.202, 10.853], [3.51, 1.493, 8.282], [5.62, 2.829, 5.642], [5.017, 1.381, 7.748], [3.51, 8.805, 11.252], [6.765, 3.646, 11.347], [8.871, 6.285, 5.984], [2.746, 5.865, 11.049], [0.838, 0.621, 10.462], [7.275, 6.494, 6.325], [6.687, 2.063, 11.219], [8.576, 7.749, 11.656], [2.263, 4.556, 7.58], [8.531, 4.134, 7.909], [7.218, 7.822, 10.753], [10.399, 9.663, 6.846], [6.222, 5.468, 5.57], [3.064, 0.186, 9.091], [0.331, 7.514, 14.463], [7.186, 9.444, 6.906], [9.16, 5.584, 19.71], [3.931, 10.304, 24.672], [7.913, 9.359, 20.622], [9.232, 7.673, 20.467], [9.168, 2.658, 22.67], [7.428, 7.864, 24.626], [7.434, 10.307, 24.674], [5.679, 3.905, 24.254], [5.671, 3.069, 20.492], [7.43, 1.247, 23.149], [0.664, 3.972, 20.721], [7.02, 1.547, 20.97], [3.929, 2.612, 24.621], [2.216, 7.902, 20.532], [3.934, 6.492, 23.148], [9.181, 0.128, 22.86], [4.024, 7.248, 14.723], [3.928, 5.055, 24.68], [0.262, 9.182, 20.903], [2.174, 2.651, 22.669], [0.434, 5.051, 24.684], [9.176, 7.905, 22.669], [5.683, 0.129, 22.857], [7.383, 6.903, 21.015], [7.561, 0.131, 17.525], [6.23, 6.577, 13.904], [4.01, 5.745, 19.113], [7.219, 4.313, 20.85], [0.501, 6.791, 21.082], [5.683, 9.157, 24.246], [5.676, 2.655, 22.666], [7.227, 5.775, 19.152], [7.429, 5.056, 24.684], [9.194, 3.762, 20.651], [3.825, 4.086, 20.557], [0.424, 2.609, 24.625], [9.178, 3.906, 24.259], [5.955, 8.508, 20.59], [5.682, 5.376, 22.864], [3.939, 1.466, 20.983], [7.431, 6.495, 23.154], [5.865, 10.168, 19.381], [3.101, 4.111, 17.988], [2.184, 9.154, 24.247], [0.434, 6.489, 23.152], [7.937, 0.565, 19.421], [0.353, 3.016, 11.466], [2.19, 7.901, 22.662], [7.423, 2.613, 24.627], [3.938, 7.862, 24.62], [9.182, 5.379, 22.872], [3.946, 0.182, 19.329], [3.93, 1.243, 23.147], [2.228, 2.91, 20.642], [3.965, 9.131, 20.633], [5.733, 4.493, 18.915], [3.685, 10.319, 17.25], [0.439, 7.86, 24.619], [4.1, 4.698, 14.671], [2.182, 5.373, 22.862], [9.182, 9.158, 24.252], [3.804, 6.62, 21.032], [2.448, 6.94, 18.859], [0.432, 10.3, 24.677], [10.066, 4.692, 11.938], [7.708, 8.872, 16.883], [9.95, 0.03, 19.011], [2.179, 0.125, 22.858], [0.43, 1.241, 23.151], [2.18, 3.905, 24.254], [0.744, 1.17, 20.886], [5.683, 7.904, 22.662], [5.503, 7.859, 14.382], [3.244, 2.121, 16.441], [7.818, 5.407, 17.11], [3.728, 2.169, 13.027], [8.447, 7.062, 15.298], [3.264, 0.269, 14.768], [8.57, 5.587, 15.849], [8.326, 7.782, 18.472], [3.437, 2.657, 17.897], [6.093, 8.329, 15.727], [0.57, 10.397, 20.002], [5.641, 7.139, 19.111], [8.074, 4.685, 14.716], [1.917, 9.907, 19.416], [10.119, 5.412, 16.007], [7.238, 5.327, 13.287], [2.756, 0.506, 16.244], [2.147, 5.918, 15.58], [4.037, 3.868, 13.106], [9.095, 9.402, 15.525], [2.417, 1.888, 18.805], [3.72, 5.916, 15.529], [8.803, 2.439, 19.331], [4.346, 6.008, 16.862], [4.783, 2.152, 18.507], [1.313, 0.366, 16.371]]}, "structure_after_r2SCAN": {"cell_angstrom": [10.5, 10.5, 30.0], "elements": "O O O O O O Si O O O O Si O Si O O O O O O Si Si O O O Si O O Si Si O O Si O O O Si Si O O O Si O Si O Si O O O O O Si Si Si O O Si Si O Si O Si O Si O O O Si O O O Si O O O Hf O O O Hf Hf Hf O O O Hf Hf O O O O O O O O O O O Hf O O Hf O Hf O Hf O O Hf Hf O O Hf O O Hf Hf Hf O O O O O Hf Hf Hf O O O O O O Hf O O O Hf Hf O O Hf Hf O O P O O O O O P O P O P O O O O Al P O Al O O P O O O O", "tags": "10001101011011010100010001101011110100110100101110011000110110110010001012112222121121221212222111111221211221212112211222212111121221121112221211111111111111111111111111", "positions_angstrom": [[8.453, 6.352, 12.313], [0.661, 9.747, 8.292], [6.392, 0.08, 6.027], [7.056, 6.276, 7.917], [9.154, 1.128, 11.892], [8.02, 4.02, 12.076], [3.548, 4.322, 8.539], [1.195, 1.306, 12.89], [1.014, 5.761, 5.669], [2.138, 8.76, 10.324], [4.766, 8.798, 12.784], [2.032, 4.522, 5.968], [3.266, 7.201, 11.649], [6.367, 9.121, 10.015], [0.21, 8.219, 6.174], [8.574, 1.94, 9.516], [8.786, 9.761, 7.017], [3.453, 5.489, 9.641], [6.623, 9.384, 8.441], [3.448, 2.837, 9.186], [7.683, 5.137, 8.848], [2.789, 0.943, 13.077], [4.848, 4.446, 7.569], [6.923, 8.059, 6.091], [3.56, 4.6, 5.316], [10.262, 6.615, 9.636], [5.618, 4.34, 12.358], [0.083, 6.417, 8.08], [1.636, 10.071, 9.563], [8.781, 2.547, 8.041], [4.805, 9.032, 10.289], [2.706, 4.693, 12.034], [9.077, 8.392, 14.398], [3.088, 10.299, 11.982], [0.452, 0.403, 5.913], [0.202, 5.1, 13.57], [10.4, 6.648, 6.47], [6.131, 1.59, 6.594], [0.92, 5.937, 10.615], [8.676, 8.772, 12.844], [1.228, 3.154, 5.519], [0.352, 6.089, 14.832], [7.602, 1.926, 7.153], [0.953, 1.858, 6.48], [9.702, 7.905, 10.448], [5.069, 4.354, 5.962], [8.983, 5.566, 9.86], [7.317, 10.25, 10.678], [6.63, 4.427, 9.85], [2.431, 1.623, 7.089], [10.278, 2.245, 7.534], [0.231, 1.51, 11.63], [7.943, 1.199, 10.83], [3.51, 1.493, 8.282], [5.62, 2.829, 5.642], [5.017, 1.381, 7.748], [3.564, 8.834, 11.379], [6.647, 3.646, 11.294], [8.871, 6.285, 5.984], [2.648, 5.885, 11.004], [0.762, 0.656, 10.374], [7.275, 6.494, 6.325], [6.595, 2.066, 11.172], [8.46, 7.801, 11.568], [2.263, 4.556, 7.58], [8.531, 4.134, 7.909], [7.105, 7.808, 10.669], [10.399, 9.663, 6.846], [6.222, 5.468, 5.57], [3.064, 0.186, 9.091], [0.004, 7.616, 14.398], [7.186, 9.444, 6.906], [8.429, 5.854, 19.457], [3.179, 10.579, 24.341], [7.203, 9.643, 20.281], [8.514, 7.939, 20.171], [8.416, 2.933, 22.34], [6.676, 8.139, 24.296], [6.681, 10.582, 24.344], [4.927, 4.18, 23.924], [4.942, 3.34, 20.19], [6.678, 1.522, 22.818], [-0.082, 4.232, 20.375], [6.28, 1.817, 20.635], [3.177, 2.886, 24.291], [1.487, 8.148, 20.187], [3.182, 6.767, 22.818], [8.429, 0.403, 22.53], [3.682, 7.274, 14.375], [3.176, 5.33, 24.349], [-0.472, 9.458, 20.549], [1.422, 2.926, 22.338], [-0.318, 5.326, 24.353], [8.424, 8.18, 22.338], [4.931, 0.404, 22.526], [6.65, 7.195, 20.698], [6.855, 0.353, 17.159], [5.952, 6.727, 13.487], [3.314, 6.011, 18.808], [6.483, 4.588, 20.568], [-0.213, 7.067, 20.741], [4.931, 9.432, 23.916], [4.924, 2.93, 22.335], [6.513, 6.036, 18.88], [6.677, 5.331, 24.353], [8.448, 4.006, 20.348], [3.053, 4.337, 20.151], [-0.328, 2.884, 24.294], [8.426, 4.181, 23.928], [5.243, 8.793, 20.291], [4.93, 5.651, 22.534], [3.19, 1.753, 20.668], [6.678, 6.77, 22.823], [5.149, 10.454, 19.079], [2.56, 4.37, 17.467], [1.432, 9.429, 23.916], [-0.318, 6.764, 22.821], [7.186, 0.839, 19.081], [0.176, 3.09, 11.246], [1.438, 8.176, 22.331], [6.671, 2.888, 24.296], [3.186, 8.137, 24.289], [8.43, 5.654, 22.541], [3.231, 0.447, 19.067], [3.178, 1.518, 22.816], [1.468, 3.162, 20.311], [3.236, 9.39, 20.323], [5.037, 4.749, 18.619], [3.078, 10.476, 17.03], [-0.313, 8.135, 24.288], [3.88, 4.786, 14.593], [1.43, 5.648, 22.531], [8.429, 9.433, 23.921], [3.042, 6.868, 20.699], [1.757, 7.194, 18.492], [-0.32, 10.576, 24.347], [9.927, 4.734, 11.859], [7.16, 9.122, 16.554], [9.216, 0.304, 18.648], [1.427, 0.4, 22.527], [-0.322, 1.516, 22.821], [1.428, 4.18, 23.924], [0.007, 1.436, 20.524], [4.931, 8.179, 22.331], [5.084, 7.898, 13.948], [2.682, 2.265, 16.105], [7.341, 5.578, 16.923], [3.7, 2.253, 12.931], [8.063, 7.212, 15.132], [3.018, 0.328, 14.573], [8.188, 5.747, 15.731], [7.633, 8.046, 18.147], [2.819, 2.902, 17.539], [5.692, 8.619, 15.128], [-0.166, 10.663, 19.644], [4.926, 7.406, 18.848], [7.756, 4.822, 14.593], [1.184, 10.192, 19.058], [9.737, 5.593, 15.954], [7.056, 5.434, 13.114], [2.272, 0.648, 15.931], [1.846, 6.027, 15.392], [3.905, 3.944, 13.037], [8.723, 9.57, 15.374], [1.737, 2.209, 18.424], [3.4, 6.032, 15.339], [8.046, 2.715, 18.989], [4.01, 6.336, 16.642], [4.128, 2.39, 18.202], [0.828, 0.482, 15.846]]}, "run_times": ["melt and quench of 2 cells with the learned potential PET-MAD, 64 runs (170 atoms): 2,314 to 6,516 s each on 4 vCPUs (AMD EPYC, Intel Xeon).", "r²SCAN relaxation, 128 runs (170 atoms): 113 to 1,440 s each on 16 vCPUs (AMD EPYC, Intel Xeon).", "HSE06 single point, 3 runs (170 atoms): 576 to 967 s each on 16 vCPUs (AMD EPYC, Intel Xeon)."]}